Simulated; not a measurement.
{"material": "amorphous SiO₂/largely crystalline HfO₂ with an oxide layer of 75% Ba and 25% Ta", "family": "dipole layers between amorphous silica and largely crystalline hafnia", "design": {"dopant": "Ta", "codopant": "Ba", "share": 75}, "added_cations_1e14_per_cm2": {"Ba": 5.44, "Ta": 1.81}, "method": "Learned potentials made this structure. NEP89 quenched the two films, and PET-MAD relaxed them, and then, with every mass set to 25 u, melted the middle of the stack at 5000 K, held it at 3200 K for 4.5 ps, cooled it to 1400 K in 9 ps and then to 100 K, and relaxed it. r²SCAN at 500 eV (PAW, Γ point, dipole correction) then relaxed it for up to 12 steps, towards 0.12 eV/Å. Atoms tagged 0 stayed where the potentials put them, and those tagged 2 moved as one body. The undoped stacks' and crystalline oxides' values were calculated beforehand in the DFT code, with the same PAW files. A threshold shift is the vacuum step of a blank, which is the same stack with a layer of HfO₂, less this stack's.", "check_against_measurements": "This method missed its check: for six elements, differences between mean shifts were 0.32 V off, where 0.25 was allowed and predicting no change gives 0.44. That supports a large change's direction, and not its size. The other quantities are unchecked. No measured shift was compared for Ba.", "limits": "There is no silicon channel, gate metal or fixed charge, and the layer was put at the interface by hand. The potentials have no explicit long-range electrostatics. PET-MAD's energies favour large dipoles more than r²SCAN's do, so it probably exaggerates differences between layers. The slab's free faces can set its gap. The melt's height is fixed by an assumed volume for each oxide, which the added thickness mostly repeats.", "note": "This is one small glass. Its step scatters from glass to glass by 0.6 to 1.2 V, depending on the layer, so only the mean of many is a prediction. A state's shares are as the DFT code divides it among the atoms, and another division would give other shares.", "zero_of_the_shifts": "The blank only adds HfO₂ to HfO₂, which should shift nothing, yet its vacuum step lies 0.26 ± 0.05 V from that of the stack with no layer, for an unknown cause. So the zero of these shifts is unsure by about that much, and those from the blank were mostly more negative than the measured ones.", "threshold_shift_of_all_cells_V": {"mean": -1.09, "standard_error": 0.079, "cells": 127, "mean_from_the_stack_with_no_layer": -0.825}, "r2SCAN": {"vacuum_step_hafnia_less_silica_eV": 1.164, "slab_gap_eV": 3.163, "highest_filled_state_shares": {"Si": 0.0, "O": 0.95, "Hf": 0.05, "Ta": 0.0, "Ba": 0.0}, "lowest_empty_state_shares": {"Si": 0.28, "O": 0.69, "Hf": 0.0, "Ta": 0.0, "Ba": 0.03}, "threshold_shift_V": -2.431, "largest_force_left_eV_per_angstrom": 0.983, "dopants": {"Ba": {"effective_coordination_number": 4.6, "oxygen_bond_angstrom": 2.656, "share_of_its_oxygens_on_Si": 0.65, "share_of_its_oxygens_on_Hf": 0.25}, "Ta": {"effective_coordination_number": 4.8, "oxygen_bond_angstrom": 1.928, "share_of_its_oxygens_on_Si": 0.09, "share_of_its_oxygens_on_Hf": 0.73}}, "Si_O_Si_bridges": 43, "oxygens_on_one_Si": 10, "O_O_bonds": 0}, "structure_from_the_learned_potentials": {"cell_angstrom": [10.5, 10.5, 30.0], "elements": "Si O Si O O O O O O Si O O Si O O O Si O O O Si O O O Si O O O O O Si O Si Si Si Si Si Si O O O O O Si Si O O O Si O O Si O Si Si O O Si O Si O O O O Si O O O O O Si O O O O Hf O O O O Hf O O Hf O Hf Hf O O O O O Hf O Hf O Hf O Hf Hf Hf O Hf O Hf O Hf O Hf O O Hf O O Hf O Hf O O O O O O Hf Hf Hf Hf O O O O Hf O O O O O O O O O Hf O O Ta O O Ba Ba O Ba O O O Ba Ta O O O Ba O Ba O", "tags": "1101011001111011100000001111101011110001110010010010100110011011100100011222211212221212111121121112121222112221121122111211122112222222111122121111111111111111111", "positions_angstrom": [[6.874, 0.673, 16.047], [0.173, 2.598, 12.286], [9.562, 9.841, 6.629], [0.694, 7.597, 12.551], [8.583, 8.67, 6.021], [6.923, 2.439, 12.947], [3.025, 0.312, 13.028], [3.155, 3.699, 8.184], [9.185, 4.072, 5.924], [3.62, 4.97, 11.677], [3.601, 10.176, 10.478], [4.302, 7.377, 14.861], [7.294, 6.385, 12.017], [2.905, 9.26, 7.916], [4.882, 8.252, 9.263], [6.227, 3.093, 10.35], [3.369, 8.887, 9.458], [1.441, 1.63, 7.62], [7.373, 2.01, 6.103], [2.531, 6.176, 7.634], [7.741, 3.559, 6.555], [5.068, 5.57, 7.914], [2.299, 7.861, 5.693], [6.284, 1.317, 8.375], [4.111, 10.189, 12.042], [1.229, 3.084, 9.907], [0.115, 5.178, 11.298], [4.835, 4.018, 12.256], [9.662, 1.495, 18.868], [8.574, 0.166, 7.646], [8.321, 10.46, 10.592], [7.752, 3.458, 8.211], [6.438, 8.216, 9.629], [7.15, 2.369, 9.265], [6.322, 3.539, 11.891], [6.843, 0.771, 12.986], [7.122, 0.737, 7.118], [2.515, 6.272, 6.016], [0.587, 4.054, 7.639], [5.484, 0.571, 12.158], [6.941, 0.155, 14.452], [3.642, 5.34, 10.09], [2.121, 0.061, 5.715], [1.067, 1.28, 6.051], [10.32, 6.254, 12.59], [4.037, 5.784, 5.539], [10.129, 0.573, 5.716], [2.274, 7.941, 10.059], [3.575, 5.255, 8.468], [0.416, 9.106, 7.14], [7.373, 4.754, 12.043], [7.108, 8.424, 6.72], [5.691, 1.741, 16.026], [5.492, 5.781, 6.353], [1.964, 9.177, 6.59], [6.974, 9.611, 10.234], [8.809, 6.845, 12.218], [1.657, 3.068, 8.356], [7.347, 8.009, 8.279], [0.89, 3.694, 11.401], [6.776, 6.953, 10.59], [6.373, 9.893, 6.56], [6.272, 6.819, 13.184], [2.34, 4.08, 12.061], [4.721, 7.34, 13.336], [0.985, 2.749, 5.342], [1.237, 5.369, 5.468], [8.274, 1.503, 10.024], [6.233, 7.219, 6.087], [6.572, 4.59, 6.027], [0.334, 4.105, 6.039], [9.681, 9.712, 10.323], [9.878, 4.662, 18.671], [2.317, 8.26, 22.838], [0.554, 3.326, 24.653], [4.066, 7.146, 23.125], [5.812, 5.739, 22.639], [7.703, 4.324, 20.718], [4.004, 6.905, 20.922], [7.57, 0.519, 24.59], [5.917, 0.521, 20.47], [4.062, 3.33, 24.651], [0.56, 0.517, 24.596], [4.06, 1.895, 23.126], [8.481, 1.262, 16.197], [0.566, 7.143, 23.131], [9.207, 0.397, 20.517], [7.558, 3.329, 24.649], [0.698, 0.734, 15.37], [0.604, 6.956, 20.904], [0.258, 6.199, 16.719], [10.374, 9.66, 17.633], [9.308, 4.479, 24.226], [7.507, 6.897, 21.012], [4.052, 2.993, 19.432], [2.304, 0.483, 22.641], [9.177, 5.697, 20.475], [2.868, 4.59, 15.912], [0.646, 8.235, 19.16], [2.308, 4.478, 24.226], [3.891, 8.107, 19.356], [5.81, 3.01, 22.831], [2.282, 5.511, 20.581], [4.058, 5.77, 24.592], [0.556, 1.892, 23.124], [4.072, 8.578, 24.653], [7.411, 8.37, 18.242], [2.379, 9.411, 18.925], [5.811, 4.48, 24.22], [7.566, 8.579, 24.651], [5.816, 8.263, 22.83], [6.122, 5.371, 20.42], [0.548, 4.382, 20.862], [9.309, 5.739, 22.646], [2.352, 0.3, 20.488], [3.972, 4.324, 20.927], [9.319, 9.731, 24.222], [9.319, 8.26, 22.838], [9.321, 7.421, 18.975], [7.594, 9.77, 19.826], [7.42, 5.937, 18.623], [0.571, 8.576, 24.658], [5.501, 7.768, 18.317], [1.409, 4.626, 17.121], [0.528, 2.944, 19.446], [7.561, 1.895, 23.12], [5.819, 9.728, 24.221], [0.541, 1.635, 21.025], [2.255, 6.843, 18.872], [5.813, 0.486, 22.639], [7.557, 5.771, 24.598], [7.566, 7.146, 23.126], [4.062, 0.519, 24.595], [2.307, 3.007, 22.841], [9.314, 0.486, 22.635], [2.302, 5.734, 22.643], [8.11, 4.697, 16.126], [4.309, 9.688, 20.494], [4.019, 1.626, 21.048], [2.278, 1.745, 19.115], [0.56, 5.768, 24.603], [2.317, 9.728, 24.227], [7.607, 1.539, 21.055], [9.308, 3.013, 22.833], [10.199, 0.877, 16.909], [10.463, 5.452, 13.951], [2.252, 4.191, 18.887], [9.202, 3.271, 14.3], [0.572, 10.417, 12.419], [5.497, 1.674, 18.999], [5.522, 5.52, 16.436], [5.188, 4.523, 18.761], [4.573, 8.698, 12.479], [8.118, 7.466, 16.591], [0.024, 7.416, 9.569], [8.853, 5.863, 17.302], [3.702, 6.295, 12.572], [6.896, 9.936, 17.086], [0.583, 2.781, 17.105], [1.732, 7.329, 14.874], [0.406, 9.675, 20.517], [3.362, 2.03, 14.956], [8.174, 0.218, 12.228]]}, "structure_after_r2SCAN": {"cell_angstrom": [10.5, 10.5, 30.0], "elements": "Si O Si O O O O O O Si O O Si O O O Si O O O Si O O O Si O O O O O Si O Si Si Si Si Si Si O O O O O Si Si O O O Si O O Si O Si Si O O Si O Si O O O O Si O O O O O Si O O O O Hf O O O O Hf O O Hf O Hf Hf O O O O O Hf O Hf O Hf O Hf Hf Hf O Hf O Hf O Hf O Hf O O Hf O O Hf O Hf O O O O O O Hf Hf Hf Hf O O O O Hf O O O O O O O O O Hf O O Ta O O Ba Ba O Ba O O O Ba Ta O O O Ba O Ba O", "tags": "1101011001111011100000001111101011110001110010010010100110011011100100011222211212221212111121121112121222112221121122111211122112222222111122121111111111111111111", "positions_angstrom": [[6.383, 1.067, 15.915], [0.183, 2.708, 12.3], [9.562, 9.841, 6.629], [0.629, 7.739, 12.614], [8.583, 8.67, 6.021], [6.777, 2.518, 12.84], [2.827, -0.065, 13.091], [3.155, 3.699, 8.184], [9.185, 4.072, 5.924], [3.597, 5.119, 11.66], [3.491, 10.154, 10.442], [4.304, 7.646, 14.714], [7.338, 6.409, 12.045], [2.905, 9.26, 7.916], [4.857, 8.187, 9.28], [6.115, 3.163, 10.267], [3.329, 8.844, 9.453], [1.441, 1.63, 7.62], [7.373, 2.01, 6.103], [2.531, 6.176, 7.634], [7.741, 3.559, 6.555], [5.068, 5.57, 7.914], [2.299, 7.861, 5.693], [6.284, 1.317, 8.375], [3.967, 10.166, 12.012], [1.218, 3.165, 9.91], [0.151, 5.272, 11.42], [4.833, 4.226, 12.23], [9.289, 2.22, 18.428], [8.574, 0.166, 7.646], [8.105, 10.489, 10.651], [7.752, 3.458, 8.211], [6.418, 8.244, 9.624], [7.096, 2.4, 9.261], [6.243, 3.637, 11.794], [6.503, 0.89, 12.966], [7.122, 0.737, 7.118], [2.515, 6.272, 6.016], [0.587, 4.054, 7.639], [5.127, 0.786, 12.134], [6.456, 0.304, 14.434], [3.63, 5.397, 10.067], [2.121, 0.061, 5.715], [1.067, 1.28, 6.051], [10.409, 6.338, 12.758], [4.037, 5.784, 5.539], [10.129, 0.573, 5.716], [2.233, 7.87, 10.012], [3.575, 5.255, 8.468], [0.416, 9.106, 7.14], [7.374, 4.793, 11.885], [7.108, 8.424, 6.72], [5.329, 2.234, 15.701], [5.492, 5.781, 6.353], [1.964, 9.177, 6.59], [6.8, 9.702, 10.131], [8.819, 6.734, 12.447], [1.657, 3.068, 8.356], [7.347, 8.009, 8.279], [0.906, 3.786, 11.408], [6.947, 7.108, 10.639], [6.373, 9.893, 6.56], [6.23, 6.797, 13.129], [2.362, 4.174, 12.051], [4.745, 7.477, 13.22], [0.985, 2.749, 5.342], [1.237, 5.369, 5.468], [8.169, 1.536, 10.093], [6.233, 7.219, 6.087], [6.572, 4.59, 6.027], [0.334, 4.105, 6.039], [9.468, 9.716, 10.45], [9.419, 5.293, 18.201], [1.909, 9.114, 22.406], [0.146, 4.18, 24.221], [3.658, 8.0, 22.692], [5.403, 6.593, 22.207], [7.184, 5.224, 20.362], [3.607, 7.723, 20.555], [7.162, 1.373, 24.158], [5.54, 1.346, 20.016], [3.654, 4.184, 24.219], [0.152, 1.371, 24.163], [3.651, 2.749, 22.694], [7.978, 1.69, 15.959], [0.158, 7.997, 22.699], [8.819, 1.197, 20.14], [7.149, 4.183, 24.217], [0.166, 1.132, 15.031], [0.256, 7.777, 20.549], [0.083, 6.887, 16.351], [9.948, 10.272, 17.363], [8.9, 5.333, 23.794], [7.119, 7.8, 20.441], [3.602, 3.794, 18.996], [1.896, 1.337, 22.209], [8.729, 6.382, 20.038], [2.777, 4.934, 15.579], [0.303, 9.001, 18.873], [1.9, 5.332, 23.794], [3.536, 8.909, 19.017], [5.401, 3.864, 22.399], [1.832, 6.309, 20.153], [3.65, 6.624, 24.16], [0.148, 2.746, 22.692], [3.664, 9.432, 24.221], [7.073, 8.879, 18.152], [2.005, 10.229, 18.537], [5.403, 5.334, 23.788], [7.157, 9.433, 24.218], [5.408, 9.117, 22.397], [5.605, 6.302, 19.966], [0.12, 5.193, 20.402], [8.901, 6.593, 22.213], [1.954, 1.132, 20.071], [3.485, 5.157, 20.465], [8.911, 10.585, 23.79], [8.911, 9.114, 22.405], [9.057, 8.037, 18.622], [7.263, 10.522, 19.51], [7.142, 6.614, 18.13], [0.162, 9.43, 24.226], [5.18, 8.204, 18.307], [1.084, 5.146, 16.389], [0.119, 3.752, 18.956], [7.153, 2.749, 22.688], [5.41, 10.582, 23.789], [0.141, 2.489, 20.577], [1.917, 7.687, 18.527], [5.405, 1.34, 22.207], [7.149, 6.625, 24.166], [7.157, 8.0, 22.693], [3.654, 1.373, 24.162], [1.899, 3.861, 22.409], [8.906, 1.34, 22.202], [1.894, 6.588, 22.211], [8.04, 5.455, 15.594], [3.939, 10.517, 20.093], [3.617, 2.466, 20.604], [1.873, 2.53, 18.645], [0.152, 6.622, 24.171], [1.909, 10.582, 23.794], [7.212, 2.374, 20.595], [8.9, 3.867, 22.4], [9.738, 1.43, 16.618], [10.687, 5.545, 14.105], [1.773, 4.994, 18.315], [8.932, 3.581, 14.128], [0.296, 10.608, 12.539], [5.054, 2.468, 18.537], [5.423, 5.587, 16.085], [4.83, 5.255, 18.396], [4.761, 8.79, 12.284], [7.863, 8.282, 16.332], [-0.084, 7.479, 9.737], [8.652, 6.658, 16.851], [3.65, 6.482, 12.488], [6.223, 10.459, 17.062], [0.178, 3.34, 16.537], [1.859, 8.109, 14.824], [0.036, 10.497, 20.157], [3.02, 2.38, 14.776], [7.815, 0.219, 12.253]]}, "run_times": ["melt and quench of 2 cells with the learned potential PET-MAD, 64 runs (163 atoms): 2,052 to 5,131 s each on 4 vCPUs (AMD EPYC, Intel Xeon).", "r²SCAN relaxation, 128 runs (163 atoms): 124 to 1,197 s each on 16 vCPUs (AMD EPYC, Intel Xeon).", "HSE06 single point, 4 runs (163 atoms): 412 to 1,347 s each on 16 vCPUs (AMD EPYC, Intel Xeon)."]}